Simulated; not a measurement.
{"formula": "ZnIn2SnP4", "space_group": "I-42m", "property": "surface energy and band edges", "of": {"face": "(0 0 1)", "terminations": ["half a plane of ZnSn, with 2 P at 1.38 Å beneath it as cut", "half a plane of ZnSn, with 2 P at 1.38 Å beneath it as cut"]}, "method": {"name": "r²SCAN on a slab, with HSE06 for the band edges that are marked so", "program": "dft", "known_error": "In our tests on ten faces, ionisation energies were on average 0.4 eV off in HSE06 and 0.8 in r²SCAN, and up to 1.1 and 1.7 too low (MgO), and seven faces' affinities 0.3 and 0.4 eV off on average, and up to 0.9 and 1.2; the surface energy is untested."}, "notes": ["The band edges are the crystal's own, and leave out the face's states in the gap, which either side may hold.", "The cut leaves half of one plane on each side, and a face that ends in a whole plane can have very different values.", "The cut breaks 6.0 Sn–P (2.53 Å) and 6.0 Zn–P (2.40 Å) bonds per nm², for the two new faces together.", "The slab's two sides end in the same planes, but their atoms may lie differently, so its energy and stress are their means, and any pair of numbers has one for each.", "The slab is bare and stoichiometric. A learned potential (PET-OMat) chose its cut and starting positions, from which r²SCAN relaxed it, with its middle held. A reconstruction may have been missed.", "The values leave out spin–orbit coupling."], "caution": "Some of these results are doubtful; see the notes after them.", "values": {"mean_surface_energy_J_per_m2": 0.96, "ionisation_energy_eV": [5.1, 5.1], "electron_affinity_eV": [4.02, 4.02], "ionisation_energy_hse06_eV": [5.3, 5.3], "electron_affinity_hse06_eV": [3.84, 3.84], "filled_surface_states_above_valence_top_eV": 0.19, "mean_tensile_surface_stress_averaged_over_directions_N_per_m": 1.3, "outer_atoms_move_out_from_slab_middle_A": [{"Zn": -0.99, "Sn": 0.17}, {"Zn": -0.99, "Sn": 0.17}]}, "structure": {"cell": {"a": 5.775, "c": 11.587}, "sites": [["Zn", "2a", 0, 0, 0], ["In", "4d", 0, 0.5, 0.25], ["Sn", "2b", 0, 0, 0.5], ["P", "8i", 0.2401, 0.2401, 0.1189]], "relaxed_in": "r²SCAN", "starting_structure": "a calculated one, made by putting other elements into a structure from the Materials Project or the Crystallography Open Database and relaxing it with the learned potential PET-OMat", "slab": {"atoms": 64, "thickness_A": 23.2, "surface_cell": {"a": 5.78, "b": 11.55, "gamma": 90.0}}}, "ground_state": {"method": "r²SCAN", "program": "dft", "energy_above_hull_meV_per_atom": 8, "magnetic_order": "none"}, "notes_on_the_results": {"notes": ["Relaxing forms new P–P bonds of 2.24 Å.", "It moves P atoms by up to 1.7 Å, so the values are of a face that has rearranged, and may no longer end as it was cut.", "Another cut of this face, which the learned potential puts about as low or lower, wasn't calculated to the end or failed a check.", "The remaining notes are on the crystal's structure and ground state.", "At its size, the gap in r²SCAN is typically 20 to 40% too narrow, by our tests, and can be under half the real one."]}, "run_times": {"this_property": ["The learned potential PET-OMat, first guess at the structure, which DFT may not use (8 atoms): 11 s on 4 vCPUs (AMD EPYC).", "The learned potential PET-OMat, screening and relaxations of candidate slabs, 3 runs (at most 128 atoms): from 62 s (1 face) to 5.4 min (13 faces) on 16 vCPUs, summing to 7.5 min.", "r²SCAN single point, 12 runs: from 20 s (40 atoms, 9 k-points, cell with vacuum) to 2.2 min (64 atoms, 15 k-points, cell with vacuum) on 16 vCPUs (Intel Xeon), summing to 12 min.", "r²SCAN single point, 5 runs: from 22 s (16 atoms, 45 k-points) to 59 s (16 atoms, 90 k-points) on 4 vCPUs (Intel Xeon), summing to 3.0 min.", "r²SCAN single point, 2 runs: 11 s (8 atoms, 54 k-points) and 22 s (24 atoms, 9 k-points, cell with vacuum) on 4 vCPUs (Intel Xeon).", "r²SCAN relaxation in a fixed cell (24 atoms, 9 k-points, cell with vacuum, 4 steps): 39 s on 4 vCPUs (Intel Xeon 6975P-C).", "r²SCAN relaxation in a fixed cell, 5 runs (cell with vacuum): from 42 s (40 atoms, 9 k-points, 6 steps) to 2.0 min (64 atoms, 8 k-points, 6 steps) on 16 vCPUs (Intel Xeon), summing to 6.1 min.", "r²SCAN single point with band energies, 3 runs (cell with vacuum): from 58 s (40 atoms, 9 k-points, bands at 13 k-points) to 5.2 min (64 atoms, 15 k-points, bands at 22 k-points) on 16 vCPUs (Intel Xeon), summing to 8.9 min.", "r²SCAN single point with band energies, 2 runs (8 atoms, bands at 1 k-point): 7 s (32 k-points) and 9 s (75 k-points) on 4 vCPUs (Intel Xeon).", "HSE06 single point with band energies (8 atoms, 75 k-points, bands at 3 k-points): 16 s on 16 vCPUs (AMD EPYC).", "HSE06 single point, 3 runs (cell with vacuum): from 27 s (24 atoms, 4 k-points) to 6.1 min (48 atoms, 6 k-points) on 16 vCPUs (Intel Xeon), summing to 10 min.", "Together these used 12 vCPU-hours.", "These runs were for 4 cuts of its faces together."]}}